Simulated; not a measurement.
{"formula": "GeO2", "space_group": "P4_2/mnm", "property": "spin–orbit splittings at the band edges", "method": {"name": "r²SCAN with spin–orbit coupling", "program": "dft", "known_error": "In our tests on 11 semiconductors with no atom heavier than tellurium, r²SCAN's split-off energies were typically 5% under the measured ones (in Carrier and Wei, arXiv:cond-mat/0403409), while its gaps are usually too narrow, and its spin splittings have had only one test against measurement (Sakano et al., arXiv:1205.3005)."}, "notes": ["The bands, and so the gap, were made self-consistent with spin–orbit coupling, with no atom moved.", "The crystal has an inversion, which with time reversal keeps every level twofold, so no band's spins are split.", "The remaining notes are on the crystal's structure and ground state.", "The gap in r²SCAN is typically 20 to 30% too narrow, by our tests."], "structure": {"cell": {"a": 4.411, "c": 2.87}, "sites": [["Ge", "2a", 0, 0, 0], ["O", "4f", 0.306, 0.306, 0]], "relaxed_in": "r²SCAN", "starting_structure": "a measured one from the Crystallography Open Database"}, "values": {"r²SCAN_gap_without_the_coupling_eV": 2.51, "r²SCAN_gap_with_the_coupling_eV": 2.52, "valence_top_at": "Γ", "conduction_bottom_at": "Γ", "valence_spin_splitting_meV": 0, "valence_spin_splitting_coefficient_α_eV_Å": 0, "conduction_spin_splitting_meV": 0, "conduction_spin_splitting_coefficient_α_eV_Å": 0}, "measured": ["The measured band gap is 4.68 eV, at 10 K, by optical absorption, taken here to be of the form with space group P4_2/mnm (quoted by Niedermeier et al., arXiv:2011.08928, 2020).", "A measured gap includes the effects of vibrations and of spin–orbit coupling, which usually narrow it, and an optical one is lower again by the exciton's binding. Where the gap is indirect, a value that isn't said to be direct or indirect may be the lowest direct gap.", "Measured: band gap 4.6 eV (rutile).", "Measured: band gap 4.68 eV (rutile, 10 K, optical absorption).", "Measured: band gap 4.6 eV (rutile, single crystal, spectroscopic ellipsometry)."], "ground_state": {"method": "r²SCAN", "program": "dft", "energy_above_hull_meV_per_atom": 0, "magnetic_order": "none"}, "notes_on_the_results": {"notes": ["Without the coupling, neither edge is a threefold level that lies clear of the other bands, so no split-off energy is given."]}, "run_times": {"this_property": ["r²SCAN+SOC single point with band energies (6 atoms, 160 k-points, with a search for the band edges): 6 s on 16 vCPUs (AMD EPYC)."]}}